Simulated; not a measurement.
{"formula": "NaVS2", "space_group": "R-3m", "property": "orbital make-up of the electronic states", "method": {"name": "r²SCAN, with Löwdin's projections of the states", "program": "our DFT code", "known_error": "In our tests on 61 crystals, our DFT code and VASP agreed within 0.05 eV on a centre and 1 point on a share nine times in ten, but another choice of orbitals often changes a share by 10 to 60% of itself, and typically moves a centre by 0.1 eV, or by 0.3 for an early metal's d and 0.7 for a metal's p."}, "notes": ["Our DFT code projects the states on free atoms' orbitals, made orthogonal by Löwdin's method, and our own script averages over energy, so counts and shares are approximate.", "A shell's centre is the mean energy of the middle 80% of its filled states, over all its element's atoms, and its marks are the means around their 10% and 90% points. Its count includes its share of the bonds, so a formally empty shell has one too.", "Energies are from the Fermi level, and states are counted down to −17 eV. A shell may have gaps between its marks, so its centre is a mean and needn't be a level. Weight in a distant band can pull a mark far out, and the centre too.", "Densities of states are of both spins, and are converged to about 5%, except beside narrow peaks and in dips. Those at the Fermi level are averaged over about 0.1 eV, so beside a steep edge they take in its tail.", "The rest of the states lies in shells that aren't named, such as most elements' outer s, or in no orbital, as between the atoms. Most metals' empty p shells aren't projected on, so their neighbours' counts and shares take in part of that weight.", "The remaining notes are on the crystal's structure and ground state.", "Without a U, r²SCAN can turn an insulating sulfide or selenide with moments into a metal, as r²SCAN did GaV₄S₈ in our tests, though most such metals had no gap in HSE06 either.", "r²SCAN can give a metal moments that are too large, or that the real one lacks, and can choose the wrong order."], "caution": "The crystal's structure or ground state is in some doubt; see the notes after the results.", "structure": {"cell": {"a": 3.577, "c": 19.586}, "sites": [["Na", "3a", 0, 0, 0], ["V", "3b", 0, 0, 0.5], ["S", "6c", 0, 0, 0.2355]], "relaxed_in": "r²SCAN", "starting_structure": "a calculated one from the Materials Project"}, "values": {"filled_shells": {"V 3d": {"electrons_per_atom": 3.6, "centre_eV": -2.05, "lower_mark_eV": -5.4, "upper_mark_eV": -0.3}, "S 3p": {"electrons_per_atom": 4.9, "centre_eV": -3.3, "lower_mark_eV": -4.9, "upper_mark_eV": -1.7}}, "states_at_the_fermi_level_per_eV_per_atom": 0.15, "mean_states_per_eV_per_atom_in_ranges_from_the_fermi_level": {"−1.5 to 0 eV": 0.4, "−0.3 to 0 eV": 0.37, "0 to 0.3 eV": 0.2, "0 to 1.5 eV": 0.22}, "shares_at_the_fermi_level_percent": {"V 3d": 70, "S 3p": 28, "the rest": 2}, "states_at_the_fermi_level_per_eV_per_atom_of_its_element": {"V 3d": 0.42, "S 3p": 0.084}}, "ground_state": {"method": "r²SCAN", "program": "our DFT code", "energy_above_hull_meV_per_atom": 0, "magnetic_order": "ferromagnetic", "kind_of_order_is_decided_in_this_method": false}, "notes_on_the_results": {"notes": ["Within 1.5 eV of the Fermi level the density of states, per eV and atom and averaged over about 0.1 eV, is highest (0.84) at −0.70 eV. It stays above half of that from −0.88 to −0.18 eV. Within 1.5 eV of the Fermi level it is lowest (0.017) at +0.80 eV.", "The remaining notes are on the crystal's structure and ground state.", "The magnetic order is undecided, since the lowest states are too close to rank with confidence.", "A distortion to a lower symmetry strains the crystal by up to 1.5%, which is averaged out in the structure that is given."]}, "run_times": {"this_property": ["Our DFT code, r²SCAN single point with density of states (16 atoms, 300 k-points, 2,166-point k-mesh for the density of states, spin-polarised): 2.9 min on 16 vCPUs (AMD EPYC)."]}}